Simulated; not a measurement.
{"formula": "CeFe4P12", "space_group": "Im-3", "property": "relaxed structure and ground state", "method": {"name": "PBE", "program": "dft", "in_general": "The crystal is relaxed with density functional theory in a plane-wave PAW code, using PBE, a GGA functional, with spin. DFT starts from a learned potential's guess (PET-MAD or PET-OMat) where that lies near the starting structure, and from the starting structure too where the guess goes far. A few collinear magnetic orders are tried wherever a moment survives, and the relaxation keeps the starting symmetry unless such an order lowers it. All this is at 0 K, for perfectly ordered crystals, without zero-point energy, spin–orbit coupling, a Hubbard U or long-range dispersion forces."}, "notes": ["Ce's 4f electrons are in the valence. Functionals often place such levels poorly, and we haven't tested PBE on them."], "structure": {"cell": {"a": 7.787}, "sites": [["Ce", "2a", 0, 0, 0], ["Fe", "8c", 0.25, 0.25, 0.25], ["P", "24g", 0, 0.1517, 0.3508]], "relaxed_in": "PBE", "starting_structure": "a calculated one from the Materials Project", "before_relaxation": {"space_group": "Im-3", "cell": {"a": 7.751}, "sites": [["Ce", "2a", 0, 0, 0], ["Fe", "8c", 0.25, 0.25, 0.25], ["P", "24g", 0, 0.1509, 0.3515]]}}, "values": {"volume_Å3_per_atom": 13.89, "density_g_per_cm3": 5.17, "formation_energy_eV_per_atom": -0.685, "band_gap_eV": 0.45, "least_direct_gap_eV": 0.51, "magnetic_order": "none"}, "notes_on_the_results": {"notes": ["Relaxed CeFe₄P₁₂: space group Im-3, 17 atoms in the primitive cell, 13.89 Å³ per atom, 5.17 g/cm³", "Neighbours: Ce has 12 P at 2.98 Å and 8 Fe at 3.37 Å [distorted CeP₁₂ icosahedron]. Fe has 6 P at 2.23 Å and 2 Ce at 3.37 Å [FeP₆ octahedron, angles 83 to 97°]. P has 2 Fe at 2.23 Å, 2 P at 2.32 and 2.36 Å and 1 Ce at 2.98 Å. The shortest Fe–Fe distance is 3.89 Å.", "Formation energy: −0.685 eV per atom, from fcc Ce (space group Fm-3m), ferromagnetic bcc Fe (space group Im-3m) and black P (space group Cmce; measured enthalpies usually start from red P or else from white P, which lies higher).", "Magnetism: no moments. No lower state came from starting with parallel or opposed spins.", "Band gap (PBE): 0.45 eV, indirect, from Γ to N. The least direct gap is 0.51 eV, at Γ."]}, "run_times": {"this_calculation": ["PBE single point, 6 runs: from 3 s (17 atoms, 4×4×4 k-mesh, light settings) to 1.9 min (34 atoms, 54 k-points, spin-polarised, light settings) on 4 vCPUs (Intel Xeon), summing to 5.1 min.", "PBE single point, 2 runs (spin-polarised, light settings): 14 s (34 atoms, 54 k-points) and 21 s (17 atoms, 5×5×5 k-mesh) on 16 vCPUs (AMD EPYC).", "PBE relaxation (17 atoms, 5×5×5 k-mesh, 4 steps): 32 s on 4 vCPUs (Intel Xeon).", "PBE single point with band energies, 2 runs (17 atoms, 5×5×5 k-mesh): 10 s (bands at 9 k-points) and 17 s (bands at 35 k-points) on 4 vCPUs (Intel Xeon).", "Together these used 34 vCPU-minutes."]}}